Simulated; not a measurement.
{"formula": "Ni5Pd4Cu2", "space_group": "P-1", "property": "magnetic ground state among collinear orders", "method": {"name": "r²SCAN", "program": "dft", "known_error": "On metals of V to Ni other than oxides and halides in our tests, it told rightly whether a magnet has a net moment or is an antiferromagnet in 82 of 96, made strong magnets' net moments 14% too large on average, and gave moments to 13 of 22 that have no magnetic order. Its competing phases and elements may have used any of our builds. Put on one zero, their energies agreed within 0.13 meV per atom in nine of ten, but about one magnetic run in fifty ended in another state."}, "notes": ["The moments are spins alone, and a site's is that within a sphere whose radius is about 0.4 of its atom's shortest bond.", "A label such as Ni1 counts that element's sites, in the structure's order.", "Moments that are too large can reverse the polarisation's sign, as they do in iron.", "In our tests r²SCAN made most magnetic metals' net moments too large, a few by over half. A weak moment can be several times too large, and even a large one may not be real."], "caution": "Some of these results are doubtful; see the notes after them.", "structure": {"cell": {"a": 4.53, "b": 5.715, "c": 5.846, "alpha": 106.69, "beta": 105.31, "gamma": 96.37}, "sites": [["Ni", "1a", 0, 0, 0], ["Ni", "2i", 0.2637, 0.4508, 0.0962], ["Ni", "2i", 0.366, 0.2782, 0.4437], ["Pd", "2i", 0.1844, 0.6276, 0.7306], ["Pd", "2i", 0.4495, 0.1001, 0.8074], ["Cu", "2i", 0.0952, 0.823, 0.3623]], "relaxed_in": "r²SCAN", "starting_structure": "a calculated one from the Alexandria database"}, "values": {"magnetic_order": "ferromagnetic", "kind_of_order_is_decided_in_this_method": true, "net_moment_μB_per_formula_unit": 4.74, "magnetisation_T": 0.4, "site_moments_μB": {"Ni1": 0.88, "Ni2": 0.85, "Ni3": 0.87, "Pd1": 0.22, "Pd2": 0.19}, "spin_polarisation_at_fermi_level_percent": -67, "list_of_orders": [{"order": "parallel spins", "energy_meV_per_magnetic_atom": 0}, {"order": "spins opposed in none of the Ni2–Ni3 pairs at 2.46 Å, all of the Ni3–Ni3 pairs at 2.50 Å, none of the Ni2–Ni2 pairs at 2.56 Å and none at 2.74 Å", "energy_meV_per_magnetic_atom": 39}, {"order": "spins opposed in none of the Ni2–Ni3 pairs at 2.46 Å, none of the Ni3–Ni3 pairs at 2.50 Å, none of the Ni2–Ni2 pairs at 2.56 Å and all at 2.74 Å", "energy_meV_per_magnetic_atom": 41}, {"order": "spins opposed in all of the Ni2–Ni3 pairs at 2.46 Å, all of the Ni3–Ni3 pairs at 2.50 Å, none of the Ni2–Ni2 pairs at 2.56 Å and none at 2.74 Å", "energy_meV_per_magnetic_atom": 70}]}, "ground_state": {"method": "r²SCAN", "program": "dft", "energy_above_hull_meV_per_atom": 80}, "notes_on_the_results": {"notes": ["By their coarse meshes of k-points, the list's energies can be several meV off.", "The polarisation is averaged over about 0.1 eV, and is negative since it favours the minority spin.", "This is the lowest state found from 35 collinear starts. The list's distances and energies, per Ni, are from rougher runs with fewer k-points, on the structure relaxed from parallel spins. With the two compared states relaxed and with the full k-points, the best other state lies 36 meV per Ni higher. The list leaves out further states, from +44 up."]}}